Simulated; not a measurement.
{"formula": "CdI2", "space_group": "R-3m", "property": "lattice thermal conductivity", "of": {"temperature_K": 600}, "method": {"name": "the phonons' Boltzmann equation with three-phonon, four-phonon and isotope scattering, and wave-like tunnelling between branches, on forces from r²SCAN+rVV10", "program": "The DFT code, phono3py 4.13 and FourPhonon 1.3, with our own scripts for the force constants", "known_error": "In our tests near 300 K, some in PBEsol, crystals that were too anharmonic for this method or had imaginary modes came out at 0.3 to 4 times the measured value."}, "notes": ["An element's sites are numbered in the order in which the structure lists them.", "Wavevectors q are in the reciprocal axes of the conventional cell.", "The values leave out spin–orbit coupling.", "The remaining notes are on the crystal's structure and ground state.", "The gap of a halide in r²SCAN+rVV10 is typically 25 to 35% too narrow, by our tests.", "With spin–orbit coupling a gap in r²SCAN+rVV10 is usually too narrow, so it needn't be nearer the real one than the gap without."], "caution": "Some of these results are doubtful; see the notes after them.", "structure": {"cell": {"a": 4.246, "c": 62.05}, "sites": [["Cd", "3a", 0, 0, 0], ["Cd", "6c", 0, 0, 0.4444], ["I", "6c", 0, 0, 0.1388], ["I", "6c", 0, 0, 0.2499], ["I", "6c", 0, 0, 0.3611]], "relaxed_in": "r²SCAN+rVV10", "starting_structure": "a calculated one from the Materials Project"}, "values": {"conductivity_W_per_m_K": null}, "ground_state": {"method": "r²SCAN+rVV10", "program": "dft", "energy_above_hull_meV_per_atom": 0, "magnetic_order": "none"}, "notes_on_the_results": {"notes": ["The conductivity isn't settled, since in displacements as large as thermal motion's at 600 K the cubic forces are 34.6% of the harmonic ones, and we trust force constants of the lattice at rest only up to 30%. The fitted force constants give no imaginary phonon.", "Its phonons' widths are on average 14.6% of their frequencies, where we trust this perturbation theory only up to 8%. Much of the heat would pass by tunnelling between modes, which this method overestimates in a crystal of weakly bound layers, chains or molecules. The solution itself came to 0.50 W/(m K), as a mean over directions. That and the figures below may be far off, and count as no values. In our tests, crystals that were too anharmonic mostly came out at 0.4 to 0.9 times their measured conductivities, but CuI at 4 times. The force constants were fitted to the forces in 100 randomly displaced supercells, with Born charges found by perturbation theory with r²SCAN.", "By direction, the solution came to 0.62 W/(m K) in the plane of a and b, and 0.25 along c. The lowest isn't settled, since much of it is tunnelling between modes, which this method overestimates across weakly bound layers or chains.", "The heat capacity is 1.15 MJ/(m³ K). In displacements as large as classical thermal motion's, the cubic forces are 35% of the harmonic ones. The strongest bonds set that figure, which says little of a loosely held atom. Over all the modes, most of which carry little heat, the phonons' widths are on average 14.6% of their frequencies. Four-phonon collisions make 19% of the scattering of those that carry the heat.", "Half of the heat is carried by phonons below 27 cm⁻¹, and nine tenths below 62, in a spectrum that reaches 150. Half is carried by free paths of over 4.9 nm, in modes that hold 2.7% of the heat capacity. Half is carried by phonons that are faster than 1.3 km/s, and half by those that live longer than 2.7 ps. These medians follow whichever modes still carry the heat, so more scattering can raise them.", "By frequency, in steps of 10 cm⁻¹ from zero, the shares of the heat are 9, 17, 27, 16, 10, 9, 3, 3 and 1%, with 4% above 90. By branch, counted from the lowest at each wavevector, the first 6 carry 13, 10, 9, 10, 9 and 14%, and the other 21 together 35%.", "These are the 8 modes with the largest shares of the heat on this mesh of 1,089 wavevectors, each with its number of equivalent wavevectors, its frequency, speed and lifetime, and their joint share: branch 3 at q = (0, 0, 1/3), ×2, 4 cm⁻¹, 1.9 km/s, 320 ps, 2.3%; branch 6 at q = (0, 1/11, 1/3), ×6, 23 cm⁻¹, 2.6 km/s, 5.8 ps, 1.6%; branch 6 at q = (0, 1/11, 2/3), ×6, 24 cm⁻¹, 2.6 km/s, 5.8 ps, 1.4%; branch 6 at q = (1/11, 0, 1/3), ×6, 23 cm⁻¹, 2.6 km/s, 5.1 ps, 1.4%; branch 6 at q = (1/11, 0, 2/3), ×6, 23 cm⁻¹, 2.6 km/s, 4.7 ps, 1.1%; branch 5 at q = (1/11, 0, 0), ×6, 23 cm⁻¹, 2.0 km/s, 6.0 ps, 1.1%; branch 6 at q = (0, 1/11, 1), ×6, 24 cm⁻¹, 2.5 km/s, 5.5 ps, 1.0%; branch 1 at q = (1/11, 0, 0), ×6, 8 cm⁻¹, 1.1 km/s, 14 ps, 0.9%. The modes nearest Γ also stand for the longer waves that the mesh misses, so their shares, and those of the lowest frequencies, depend on the mesh. The four-phonon rates are sampled at random, so the lifetime and share of a mode that is scattered mostly that way can be far off.", "It would be 19% higher without four-phonon scattering, the same with one isotope of each element, and 1% lower by relaxation times, which treat every collision as resisting the flow. Tunnelling between modes gives 23% of it, or 0.11 W/(m K), which is left out of the shares of the heat above. In grains of 100 nm, whose walls scatter every phonon, it is 0.46 W/(m K), or 92% as much. That includes 0.11 W/(m K) of tunnelling, which was calculated again with the walls' scattering added to the modes' widths. Of the heat in those grains, tunnelling aside, half is carried below 29 cm⁻¹ and nine tenths below 63, and the lowest three branches carry 30%. Tunnelling isn't calculated again for the mean values without four-phonon scattering and with one isotope of each element, but is held at 0.11 W/(m K).", "By the fitted force constants, the lowest optical mode at Γ is 14 cm⁻¹, moving the atoms mostly perpendicular to c, with 67% of its kinetic energy on I (38% on I2 and 29% on I1) and 33% on Cd (33% on Cd2); and the lowest mode of the waves that double the cell, at q = (0, 0, 3/2), is 8 cm⁻¹, moving the atoms mostly perpendicular to c, with 68% of its kinetic energy on I (44% on I3 and 15% on I2) and 32% on Cd (20% on Cd1 and 11% on Cd2). Under 40 cm⁻¹ the fit can be off by tens of cm⁻¹, and can hide a weak instability. A mode can be low because its atoms are heavy, so these shares needn't show which atom is held most loosely.", "At 600 K its phonons are strongly damped. Heat then also shifts their frequencies, which is left out, and can change the value by a third or more.", "In its harmonic spectrum, by frozen waves, a mode at Γ or on the zone's boundary is too soft, beside the calculation's noise, to be sure of its frequency or that it's real."]}, "run_times": {"this_property": ["Drawing of randomly displaced supercells: 1 s on 4 vCPUs (Intel Xeon).", "r²SCAN+rVV10 single point, 74 runs: from 5 s (36 atoms, 4 k-points) to 38 s (45 atoms, 4 k-points) on 16 vCPUs, summing to 13 min.", "r²SCAN+rVV10 single point, 30 runs: from 15 s to 52 s (both of those: 27 atoms, 6 k-points) on 4 vCPUs, summing to 18 min.", "r²SCAN DFPT permittivity and Born charges with their ground state (9 atoms, 49 k-points, further k-points of its own for the field's response): 43 s on 16 vCPUs (Intel Xeon).", "phono3py and FourPhonon, phonon Boltzmann transport with three-phonon scattering and randomly sampled four-phonon processes, after a fit of force constants to given forces (9 atoms, 1,089 three-phonon q-points): 3.8 min on 16 vCPUs (AMD EPYC).", "Together these used 5.9 vCPU-hours."]}}